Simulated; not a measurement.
{"formula": "La4SbP2Se", "space_group": "P2/m", "property": "optical response and colour of a metal", "method": {"name": "r²SCAN+rVV10", "program": "dft", "known_error": "In our tests on 21 metals, its reflectance near 633 nm missed the measured one by 4 percentage points in the median, but by 19 to 28 in copper, TiN and AuAl₂, and in an earlier test by 38 in VN."}, "notes": ["The spectrum is that of independent particles, without local fields or spin–orbit coupling. The free electrons' damping isn't calculated, but taken as 0.1 eV. The transitions between bands are smeared by 0.1 eV, and their lifetimes, which would smooth peaks and dips, are left out.", "A reflectance is a flat surface's at normal incidence, and the colour is that of its mirror reflection in daylight. They and ε are means over polarisations. The film is free-standing and has that mean ε, and the sunlight is AM1.5G. The sphere is far smaller than the wavelength, and a value for a range is a mean over photon energy.", "r²SCAN+rVV10 misplaces the f levels of La, so the transitions from or to them are unreliable.", "The lowest plasmon is taken as the first energy at which ε₁ rises through zero with an ε₂ under 2, or under 5 if that zero is sharp. The strongest peak of energy loss can lie far higher."], "structure": {"cell": {"a": 7.533, "b": 4.355, "c": 7.615, "beta": 109.3}, "sites": [["La", "2m", 0.247, 0, 0.7325], ["La", "2n", 0.2595, 0.5, 0.2683], ["Sb", "1a", 0, 0, 0], ["P", "1f", 0, 0.5, 0.5], ["P", "1g", 0.5, 0, 0.5], ["Se", "1e", 0.5, 0.5, 0]], "relaxed_in": "r²SCAN+rVV10", "starting_structure": "a calculated one from the Alexandria database"}, "values": {"unscreened_plasma_energy_of_free_electrons_eV": 3.18, "least_unscreened_plasma_energy_over_polarisations_eV": 3.1, "polarisation_of_plasmon_and_onset": "none, as they are those of the mean ε", "lowest_plasmon_eV": 0.96, "interband_onset_eV": null, "width_of_clear_window_above_plasmon_eV": 0.15, "reflectance_percent": {"450 nm": 32, "550 nm": 30, "633 nm": 30, "650 nm": 30}, "permittivity_at_633_nm": {"ε1": 8.4, "ε2": 6.3}, "interband_ε2": {"0.5 eV": 1.4, "0.75 eV": 0.6, "1 eV": 0.76, "1.25 eV": 1.5, "1.5 eV": 3.3, "2 eV": 6.2, "3 eV": 7.9, "5 eV": 7.6}, "colour_CIELAB": {"L*": 62, "a*": 1, "b*": -3, "C*": 3}, "sunlight_absorbed_by_an_opaque_piece_percent": 67, "daylight_through_a_10_nm_film_percent": 50, "width_of_hyperbolic_range_eV": 0.0, "absorption_of_a_small_sphere_in_water_um2_per_um3": {"400 to 700 nm": 10, "700 to 1350 nm": 5.1}, "mean_interband_ε2_from_800_to_2500_nm": 1.3}, "ground_state": {"method": "r²SCAN+rVV10", "program": "dft", "energy_above_hull_meV_per_atom": 21, "magnetic_order": "none"}, "notes_on_the_results": {"notes": ["The free electrons' plasma energy is 3.18 eV (3.2 along a, 3.2 along b and 3.1 perpendicular to the ab plane). With the transitions between bands, the lowest plasmon lies at 0.96 eV, where the mean ε₁ rises through zero and ε₂, with the free electrons' part, is 1.8.", "Up to 8 eV, the mean ε₂ of the transitions between bands has local peaks of 9.6 at 4.2 eV and 8.4 at 6.1 eV. It is already over 1 at 0.3 eV, the lowest energy that is looked at, so no onset is given. But it falls under 1 higher up. Counting only energies below 5 eV, it stays there longest from 0.56 eV, and that stretch ends at 1.11 eV. It stays under 1 from the plasmon up to 1.11 eV, which is a clear window of 0.15 eV.", "At 633 nm, depending on the polarisation, the reflectance runs from 29 to 31%, a contrast of 2 points.", "Between 0.5 and 5 eV, a small sphere of it in water absorbs with its most prominent peak at 0.85 eV, where its cross-section for each volume is 37 μm² per μm³ and ε is −3.6 + 2.5i for the polarisation that absorbs most. By 5 eV that cross-section has risen further, to 47. The sphere's plasmon needs ε₁ near −3.5 and a small ε₂.", "From 6.12 eV to 6.48 eV, ε₁ is negative for one polarisation and positive for another, and that is the widest of several such stretches. But to count as hyperbolic it has to be larger in size than ε₂ in both, and no such range is 0.05 eV wide. Within that stretch it comes nearest at 6.21 eV, where ε is −0.70 + 8.4i along c and 0.72 + 8.5i along b."]}, "run_times": {"this_property": ["r²SCAN+rVV10 single point with independent-particle optics (8 atoms, 250 k-points, 156 bands, k·p interpolation between the k-points): 51 s on 16 vCPUs (AMD EPYC)."]}}